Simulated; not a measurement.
{"material": "amorphous C₄₀Si₃₈H₂₂ at 1.914 g/cm³", "family": "covalent amorphous films", "design": {"base": "Si", "second": "C", "second_percent": 40, "third": "H", "third_percent": 22, "fourth": null, "fourth_percent": 0, "packing": 79}, "nominal_atomic_percent": {"C": 40.0, "H": 22.0, "Si": 38.0}, "method": "One cell of this glass, which learned potentials quenched from the melt and DFT then relaxed. One cell's values scatter about the glass's. Springs hindered gas molecules from forming while it was hot, and where there is Si they also hinder any O from bonding to C or H. The density is an input. So fast a quench leaves far more dangling bonds than a real film has, and the composition may really crystallise or unmix. VASP then calculated the cells in r²SCAN+rVV10 at one k-point, without spin. A cell counts as relaxed if no force is over 0.15 eV/Å. A learned potential proposes how the ions follow a strain or a field, and directions in which it slides are pinned. That can leave one cell's modulus a fifth too high. The moduli are Voigt's averages, an upper bound. Neighbours are counted within 0.4 Å of the sum of their covalent radii but not across four-membered rings, and their means are over the atoms other than hydrogen. The mean bond length averages each kind of bond's median, and leaves out bonds to hydrogen. The formation energy is from the elements' crystals and molecules, whose runs had their own cutoff and k-meshes, with no correction. The electrons' responses are plain r²SCAN's. The spectrum is of independent electrons on a finer mesh, with the empty bands raised by HSE06's shift. The index is at 633 nm, from ε∞ in a finite field, with that spectrum's dispersion. A defect's absorption can pull a cell's index below √ε∞.", "check_against_measurements": {"summary": "Against measurements on deposited films, at their measured densities, this method's mean error, and its root-mean-square error in a change, were: Young's modulus 15% high and 31% (9 cases, and 4 with no value); index 31% high and 76% (10 cases, and 7 with no value); dielectric constant κ 4% low and 23% (13 cases, and 1 with no value). Over amorphous materials of all sorts, they were 1% high and 2% for 50 bond lengths, and 1% high and 13% for 53 coordination numbers. The index did no better than predicting no change. No formation energy or thermal conductivity was compared.", "properties": {"Young's modulus": {"bar": "missed, with an error in a change of 31%, against a bar of 22% and 143% for predicting no change", "least_change_taken_as_resolved": "37%"}, "dielectric constant κ": {"bar": "missed, with an error in a change of 23%, against a bar of 15% and 40% for predicting no change", "least_change_taken_as_resolved": "27%"}, "mean bond length": {"bar": "missed, with an error in a change of 2.7% among films, against a bar of 2% and 22% for predicting no change", "least_change_taken_as_resolved": "4%"}, "mean coordination number": {"bar": "missed, with an error in a change of 13% (15% among films), against a bar of 10% and 69% for predicting no change", "least_change_taken_as_resolved": "17%"}}, "failed": {"refractive index": "an error in a change of 76%, against a bar of 3.5% and 18% for predicting no change"}}, "atoms_in_the_cell": {"C": 47, "H": 26, "Si": 45}, "density_g_per_cm3": 1.914, "youngs_modulus_gpa": 121.186, "mean_coordination": 3.978, "mean_bond_length_angstrom": 1.914, "formation_energy_ev_per_atom": 0.115, "pressure_gpa": -6.006, "static_dielectric_constant": 7.489, "refractive_index": 2.11, "bulk_modulus_gpa": 51.017, "shear_modulus_gpa": 54.88, "electronic_dielectric_constant": 4.84, "hse06_gap_between_levels_at_gamma_ev": 1.526, "failures": [], "structure_from_the_learned_potential": {"cubic_cell_side_angstrom": 11.718, "positions_angstrom": {"C": [[5.572, 10.249, 7.161], [3.189, 0.969, 0.146], [8.336, 7.846, 5.653], [5.342, 10.688, 1.107], [10.818, 6.129, 2.146], [10.121, 7.285, 8.072], [2.675, 10.861, 7.978], [6.614, 6.905, 7.996], [8.58, 6.115, 0.18], [2.206, 6.538, 5.781], [5.24, 0.125, 9.86], [4.731, 5.957, 4.074], [8.257, 6.098, 10.558], [9.943, 3.517, 0.205], [0.434, 8.985, 6.368], [3.752, 8.222, 2.114], [6.205, 2.734, 0.091], [7.583, 6.146, 3.707], [0.54, 4.519, 7.559], [0.847, 2.815, 9.824], [6.119, 9.318, 3.977], [9.043, 5.078, 7.563], [1.529, 3.809, 0.46], [4.093, 5.126, 7.978], [3.228, 9.397, 5.131], [4.017, 3.167, 10.377], [6.294, 4.249, 6.053], [4.279, 6.931, 10.848], [11.166, 5.602, 10.479], [2.086, 5.825, 9.899], [6.752, 3.903, 9.032], [6.152, 9.005, 10.146], [5.436, 5.861, 10.854], [2.453, 10.792, 2.145], [1.594, 7.099, 0.504], [0.84, 8.591, 9.463], [3.726, 8.087, 8.108], [4.558, 1.926, 7.548], [3.213, 9.648, 10.933], [5.095, 6.879, 5.371], [10.927, 6.13, 5.108], [0.85, 8.228, 3.409], [3.138, 3.877, 5.558], [6.269, 7.578, 1.454], [3.869, 5.002, 1.269], [9.791, 7.318, 2.605], [1.591, 5.258, 3.143]], "H": [[1.948, 11.613, 8.316], [8.692, 8.852, 5.897], [7.0, 9.97, 3.874], [11.114, 9.503, 1.422], [0.348, 9.375, 10.064], [2.745, 2.754, 2.772], [10.246, 9.869, 3.627], [1.382, 11.432, 5.591], [4.503, 1.088, 2.759], [8.192, 1.702, 10.065], [6.312, 0.165, 9.617], [6.635, 2.46, 1.057], [8.188, 2.425, 7.118], [4.898, 11.588, 4.892], [0.858, 11.124, 11.472], [6.602, 10.638, 7.098], [1.311, 1.82, 7.242], [1.679, 11.475, 2.528], [6.316, 3.693, 3.278], [5.045, 2.062, 4.777], [11.311, 9.518, 5.897], [6.306, 11.211, 1.182], [10.692, 2.16, 7.823], [9.697, 2.868, 1.045], [7.167, 9.425, 10.088], [11.007, 3.645, 3.724]], "Si": [[6.324, 4.825, 4.241], [3.603, 6.498, 9.14], [10.755, 5.499, 6.874], [9.688, 5.935, 9.331], [6.708, 5.747, 9.54], [2.271, 10.993, 0.186], [5.962, 7.56, 11.343], [0.362, 2.641, 8.006], [7.489, 2.949, 10.456], [10.214, 5.355, 0.492], [5.002, 10.308, 10.944], [9.259, 6.809, 4.36], [0.81, 7.001, 10.544], [2.385, 2.579, 11.011], [4.967, 10.162, 5.293], [4.643, 6.545, 2.273], [11.479, 5.047, 3.622], [4.63, 2.87, 5.949], [0.81, 4.704, 9.371], [6.714, 7.657, 4.705], [3.544, 7.772, 6.111], [2.467, 5.47, 0.005], [11.646, 3.423, 11.318], [2.949, 5.312, 4.489], [5.569, 8.604, 8.31], [5.429, 9.099, 2.199], [2.537, 9.176, 3.216], [3.951, 0.168, 1.748], [0.926, 6.777, 2.188], [2.645, 9.328, 9.1], [7.948, 6.797, 1.906], [8.402, 6.896, 7.262], [4.766, 1.562, 10.964], [3.212, 8.049, 0.285], [4.485, 0.098, 8.039], [0.687, 7.446, 5.173], [5.507, 5.746, 6.842], [4.988, 4.235, 11.665], [10.879, 8.854, 2.74], [11.513, 8.37, 7.971], [2.433, 4.919, 6.842], [2.42, 4.005, 2.066], [1.972, 10.25, 6.269], [7.636, 3.788, 7.33], [4.714, 3.391, 8.674]]}}, "structure_relaxed_by_dft": {"cubic_cell_side_angstrom": 11.718, "positions_angstrom": {"C": [[5.564, 10.246, 7.18], [3.2, 0.995, 0.151], [8.319, 7.84, 5.639], [5.338, 10.695, 1.118], [10.806, 6.131, 2.145], [10.099, 7.274, 8.055], [2.675, 10.86, 7.983], [6.609, 6.898, 7.997], [8.562, 6.118, 0.165], [2.205, 6.532, 5.784], [5.238, 0.124, 9.867], [4.733, 5.954, 4.078], [8.251, 6.111, 10.535], [9.943, 3.513, 0.185], [0.424, 8.985, 6.359], [3.748, 8.239, 2.124], [6.225, 2.71, 0.108], [7.583, 6.132, 3.702], [0.537, 4.51, 7.54], [0.865, 2.821, 9.817], [6.105, 9.32, 3.989], [9.041, 5.07, 7.56], [1.565, 3.851, 0.431], [4.1, 5.11, 7.98], [3.223, 9.402, 5.131], [4.035, 3.189, 10.39], [6.293, 4.229, 6.053], [4.209, 6.855, 10.882], [11.166, 5.616, 10.479], [2.066, 5.843, 9.85], [6.766, 3.894, 9.043], [6.105, 8.965, 10.176], [5.444, 5.859, 10.879], [2.45, 10.804, 2.142], [1.597, 7.129, 0.509], [0.839, 8.578, 9.447], [3.728, 8.074, 8.11], [4.584, 1.929, 7.554], [3.213, 9.651, 10.935], [5.095, 6.871, 5.374], [10.923, 6.135, 5.099], [0.843, 8.225, 3.404], [3.147, 3.858, 5.543], [6.262, 7.593, 1.485], [3.894, 4.993, 1.313], [9.782, 7.339, 2.59], [1.593, 5.267, 3.138]], "H": [[1.938, 11.606, 8.331], [8.65, 8.849, 5.919], [6.996, 9.964, 3.882], [11.147, 9.542, 1.417], [0.317, 9.375, 10.015], [2.702, 2.75, 2.756], [10.259, 9.903, 3.617], [1.355, 11.434, 5.594], [4.519, 1.104, 2.779], [8.197, 1.677, 10.073], [6.313, 0.149, 9.614], [6.676, 2.425, 1.065], [8.181, 2.399, 7.115], [4.918, 11.602, 4.907], [0.875, 11.182, 11.445], [6.594, 10.643, 7.103], [1.317, 1.813, 7.211], [1.68, 11.505, 2.512], [6.334, 3.674, 3.281], [5.106, 2.053, 4.781], [11.303, 9.522, 5.88], [6.303, 11.226, 1.186], [10.693, 2.14, 7.812], [9.682, 2.854, 1.02], [7.138, 9.348, 10.133], [11.008, 3.635, 3.755]], "Si": [[6.321, 4.813, 4.242], [3.589, 6.485, 9.117], [10.753, 5.481, 6.855], [9.694, 5.927, 9.32], [6.695, 5.746, 9.539], [2.286, 11.01, 0.177], [5.912, 7.543, 11.395], [0.368, 2.635, 7.991], [7.526, 2.943, 10.471], [10.209, 5.352, 0.487], [5.004, 10.311, 10.957], [9.255, 6.815, 4.355], [0.809, 7.0, 10.551], [2.393, 2.606, 11.014], [4.963, 10.17, 5.307], [4.648, 6.549, 2.289], [11.484, 5.041, 3.626], [4.646, 2.866, 5.938], [0.806, 4.706, 9.35], [6.696, 7.656, 4.698], [3.543, 7.775, 6.106], [2.583, 5.559, 11.676], [11.667, 3.458, 11.31], [2.945, 5.306, 4.489], [5.563, 8.595, 8.317], [5.422, 9.118, 2.214], [2.522, 9.187, 3.227], [3.954, 0.19, 1.759], [0.925, 6.773, 2.183], [2.644, 9.321, 9.104], [7.933, 6.794, 1.91], [8.388, 6.877, 7.252], [4.784, 1.575, 10.964], [3.201, 8.084, 0.309], [4.486, 0.099, 8.048], [0.681, 7.443, 5.164], [5.503, 5.735, 6.837], [5.008, 4.215, 11.705], [10.885, 8.875, 2.729], [11.503, 8.357, 7.958], [2.452, 4.902, 6.832], [2.411, 4.019, 2.047], [1.962, 10.252, 6.268], [7.633, 3.766, 7.333], [4.727, 3.391, 8.688]]}}, "run_times": ["melt and quenches on learned NEPs in LAMMPS, and an anneal on PET-MAD-S 1.6, 6 runs (118 to 119 atoms): 2,684 to 7,940 s each on 4 vCPUs (AMD EPYC, Intel Xeon).", "r²SCAN+rVV10 relaxation in VASP, 6 runs (118 to 119 atoms): 755 to 1,338 s each on 16 vCPUs (AMD EPYC).", "r²SCAN response to a field in VASP, 3 runs (118 atoms): 1,147 to 2,226 s each on 16 vCPUs (AMD EPYC).", "r²SCAN response to a field in VASP (again, by damped steps, as the Born charges had missed their sum rule), 3 runs (118 atoms): 2,892 to 3,806 s each on 16 vCPUs (AMD EPYC, Intel Xeon).", "r²SCAN+rVV10 force constants in VASP, 3 runs (118 atoms): 438 to 1,212 s each on 16 vCPUs (AMD EPYC, Intel Xeon).", "r²SCAN+rVV10 elastic constants in VASP, 6 runs (118 to 119 atoms): 1,016 to 5,259 s each on 16 vCPUs (AMD EPYC, Intel Xeon).", "HSE06 levels in VASP, 4 runs (118 to 119 atoms): 101 to 155 s each on 16 vCPUs (AMD EPYC, Intel Xeon).", "r²SCAN optical spectrum in VASP, 4 runs (118 to 119 atoms): 497 to 925 s each on 16 vCPUs (AMD EPYC).", "r²SCAN response to a field in VASP, with no result: 109 s on 16 vCPUs (AMD EPYC)."]}